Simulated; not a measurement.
{"formula": "NbS2F2", "space_group": "P-1", "property": "surface energy and band edges", "of": {"face": "(2 -1 2)", "termination": "2 F (out of SF2), with S (out of Nb2S2) at 0.21 Å, SF2 at 1.65 Å, Nb2S (out of Nb2S2) at 1.85 Å, S (out of SF2) at 2.04 Å and SF2 at 3.29 Å beneath it as cut"}, "method": {"name": "r²SCAN+rVV10 on a slab, with HSE06 for the band edges that are marked so", "program": "dft", "known_error": "In our tests on ten faces, ionisation energies were on average 0.4 eV off in HSE06 and 0.8 in r²SCAN, and up to 1.1 and 1.7 too low (MgO), and seven faces' affinities 0.3 and 0.4 eV off on average, and up to 0.9 and 1.2; the surface energy is untested."}, "notes": ["Layers, chains or molecules can stay where the learned potential left them, with forces under the limit, so the outer atoms' moves are unsure.", "The cut isn't flat, but goes round some atoms.", "The cut breaks 4.0 Nb–F (2.14 Å) bonds per nm², for the two new faces together.", "The slab is bare and stoichiometric. A learned potential (PET-OMat) chose its cut and starting positions, from which r²SCAN+rVV10 relaxed it, with its middle held. A reconstruction may have been missed.", "The remaining notes are on the crystal's structure and ground state.", "The gap in r²SCAN+rVV10 is typically 20 to 30% too narrow, by our tests."], "caution": "Some of these results are doubtful; see the notes after them.", "structure": {"cell": {"a": 5.3, "b": 5.846, "c": 6.778, "alpha": 97.71, "beta": 109.86, "gamma": 116.85}, "sites": [["Nb", "2i", 0.1379, 0.2746, 0.5001], ["S", "2i", 0.2032, 0.9199, 0.3135], ["S", "2i", 0.2333, 0.1412, 0.8391], ["F", "2i", 0.2111, 0.6483, 0.6784], ["F", "2i", 0.3615, 0.4991, 0.3215]], "relaxed_in": "r²SCAN+rVV10", "starting_structure": "a guess, made by putting other elements into another crystal's structure, and relaxing or resizing it with learned potentials", "slab": {"atoms": 110, "thickness_A": 18.0, "surface_cell": {"a": 9.92, "b": 10.43, "gamma": 77.2}}}, "values": {"surface_energy_J_per_m2": 0.33, "ionisation_energy_eV": 6.02, "electron_affinity_eV": 4.26, "ionisation_energy_hse06_eV": 6.53, "electron_affinity_hse06_eV": 3.9, "gap_at_face_eV": 1.77, "tensile_surface_stress_averaged_over_directions_N_per_m": 0.0, "outer_atoms_move_out_from_slab_middle_A": {"F": -0.9}}, "ground_state": {"method": "r²SCAN+rVV10", "program": "dft", "energy_above_hull_meV_per_atom": 14, "magnetic_order": "none"}, "notes_on_the_results": {"notes": ["Relaxing moves F atoms by up to 1.0 Å, so the values are of a face that has rearranged, and may no longer end as it was cut."]}, "run_times": {"this_property": ["The learned potential PET-OMat, first guess at the structure, which DFT may not use (10 atoms): 10 s on 4 vCPUs (AMD EPYC).", "The learned potential PET-OMat, screening and relaxations of candidate slabs, 3 runs (at most 128 atoms): from 1.9 min (1 face) to 4.1 min (16 faces) on 16 vCPUs (AMD EPYC), summing to 8.0 min.", "r²SCAN+rVV10 relaxation in a fixed cell, 6 runs (cell with vacuum): from 13 s (30 atoms, 12 k-points, 4 steps) to 68 s (110 atoms, 4 k-points, 7 steps) on 16 vCPUs (AMD EPYC), summing to 3.2 min.", "r²SCAN+rVV10 single point, 9 runs (cell with vacuum): from 7 s (30 atoms, 9 k-points) to 51 s (110 atoms, 6 k-points) on 16 vCPUs (AMD EPYC), summing to 3.3 min.", "r²SCAN+rVV10 single point, 3 runs (10 atoms): from 9 s (80 k-points) to 11 s (96 k-points) on 4 vCPUs (AMD EPYC), summing to 30 s.", "r²SCAN+rVV10 single point with band energies, 3 runs (cell with vacuum): from 29 s (40 atoms, 16 k-points, bands at 38 k-points) to 97 s (110 atoms, 6 k-points, bands at 14 k-points) on 16 vCPUs (AMD EPYC), summing to 3.1 min.", "r²SCAN+rVV10 single point with band energies, 2 runs (10 atoms, bands at 1 k-point): 8 s (60 k-points) and 8 s (48 k-points) on 4 vCPUs (AMD EPYC).", "HSE06 single point with band energies (10 atoms, 60 k-points, bands at 4 k-points): 16 s on 16 vCPUs (AMD EPYC).", "HSE06 single point, 3 runs (cell with vacuum): from 35 s (30 atoms, 9 k-points) to 2.5 min (70 atoms, 4 k-points) on 16 vCPUs (AMD EPYC), summing to 4.1 min.", "Together these used 5.9 vCPU-hours.", "These runs were for 3 cuts of its faces together."]}}